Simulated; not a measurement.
{"formula": "CaCu3Ti4O12", "space_group": "Im-3", "property": "lattice thermal conductivity", "of": {"temperature_K": 300}, "method": {"name": "the phonons' Boltzmann equation with three-phonon, four-phonon and isotope scattering but none by spins, and wave-like tunnelling between branches, on forces from r²SCAN", "program": "The DFT code, phono3py 4.13 and FourPhonon 1.3, with our own scripts for the force constants and the isotopes' scattering", "known_error": "In our test of r²SCAN near 300 K on 44 crystals that are bonded in three dimensions, it lay typically 13% above single crystals' measured values and 50% above polycrystals', and one in ten was off by a factor of 2. None of those was a metal or a magnet, or held hydrogen. Our tests used an earlier version of our scripts."}, "notes": ["The conductivity is a mean over directions, for the perfect lattice as it is at 0 K, whether or not that survives to this temperature.", "The force constants were fitted to the forces in 26 randomly displaced supercells, with Born charges found by perturbation theory with PBEsol+U, on the crystal as relaxed in that, with a U of 7 eV on Cu.", "The forces are those of the antiferromagnetic state that was calculated, at 0 K. Heat that the spins carry is left out, and so is their scattering of phonons. That scattering would lower the lattice's part, above all where the spins are disordered. In our test at 300 K, MnF₂, MnO and MnTe, and NiO and Fe₂O₃ with a U, came out at 0.7 to 1.4 times their measured conductivities, but Cr₂O₃ at 3.4 times.", "The strongest bonds set the cubic forces' share, which says little of a loosely held atom.", "The carriers' medians are weighted by the heat that each mode carries, and that of the free path needn't be the product of the other two. These medians follow whichever modes still carry the heat, so more scattering can raise them.", "Branches are counted from the lowest at each wavevector.", "The phonons' mesh has 343 wavevectors, and a listed mode's share of the heat is that of all its equivalent wavevectors together. The modes nearest Γ also stand for the longer waves that the mesh misses, so their shares, and those of the lowest frequencies, depend on the mesh.", "Tunnelling between branches is in the conductivity, and is left out of the shares of the heat and of the medians.", "The grains' walls are taken to scatter every phonon.", "The heat capacity and the diffusivity too are the vibrations' alone.", "Wavevectors q are in the reciprocal axes of the conventional cell.", "The remaining notes are on the crystal's structure and ground state.", "r²SCAN can choose the wrong magnetic order, or give one to a crystal that really has none."], "caution": "The crystal's structure or ground state is in some doubt; see the notes after the results.", "values": {"conductivity_W_per_m_K": 6.6, "isotopically_pure_conductivity_W_per_m_K": 6.6, "conductivity_in_100_nm_grains_W_per_m_K": 5.3, "frequency_below_which_heat_is_carried_in_100_nm_grains_cm-1": {"50%": 124, "90%": 300}, "percent_of_heat_by_the_lowest_three_branches_in_100_nm_grains": 48, "lattice_thermal_diffusivity_mm2_per_s": 2.1, "isochoric_heat_capacity_MJ_per_m3_K": 3.18, "heat_carriers": {"median_free_path_nm": 14, "median_speed_km_per_s": 4.0, "median_lifetime_ps": 3.6, "percent_of_heat_capacity_that_carries_half_the_heat": 1.2}, "frequency_below_which_heat_is_carried_cm-1": {"50%": 101, "90%": 264}, "percent_of_heat_by_frequency_cm-1": {"0 to 50": 18, "50 to 100": 31, "100 to 150": 17, "150 to 200": 9, "200 to 250": 13, "250 to 300": 5, "300 to 350": 3, "350 to 400": 2, "over 400": 3}, "percent_of_heat_by_branch": {"1": 27, "2": 17, "3": 14, "4": 5, "5": 0, "6": 0, "7 to 60": 36}, "modes_that_carry_the_most_heat": [{"branch": 1, "at": "q = (1/7, 1/7, 0)", "equivalent_wavevectors": 12, "frequency_cm-1": 41, "speed_km_per_s": 4.4, "lifetime_ps": 30, "percent_of_heat": 13.4}, {"branch": 3, "at": "q = (1/7, 1/7, 0)", "equivalent_wavevectors": 12, "frequency_cm-1": 78, "speed_km_per_s": 8.1, "lifetime_ps": 8.3, "percent_of_heat": 12.9}, {"branch": 2, "at": "q = (1/7, 1/7, 0)", "equivalent_wavevectors": 12, "frequency_cm-1": 47, "speed_km_per_s": 4.8, "lifetime_ps": 8.0, "percent_of_heat": 4.6}, {"branch": 1, "at": "q = (2/7, 1/7, 1/7)", "equivalent_wavevectors": 24, "frequency_cm-1": 72, "speed_km_per_s": 4.2, "lifetime_ps": 6.6, "percent_of_heat": 4.0}, {"branch": 2, "at": "q = (2/7, 1/7, 1/7)", "equivalent_wavevectors": 24, "frequency_cm-1": 74, "speed_km_per_s": 4.0, "lifetime_ps": 5.1, "percent_of_heat": 3.0}, {"branch": 4, "at": "q = (2/7, 1/7, 1/7)", "equivalent_wavevectors": 24, "frequency_cm-1": 125, "speed_km_per_s": 4.3, "lifetime_ps": 3.5, "percent_of_heat": 2.2}, {"branch": 2, "at": "q = (2/7, 0, 0)", "equivalent_wavevectors": 6, "frequency_cm-1": 57, "speed_km_per_s": 4.0, "lifetime_ps": 14, "percent_of_heat": 2.2}, {"branch": 1, "at": "q = (2/7, 0, 0)", "equivalent_wavevectors": 6, "frequency_cm-1": 56, "speed_km_per_s": 4.0, "lifetime_ps": 14, "percent_of_heat": 2.2}], "heat_capacity_weighted_anharmonic_linewidth_percent_of_frequency": 3.1, "cubic_forces_at_classical_thermal_displacements_percent_of_harmonic": 15, "four_phonon_percent_of_heat_carrying_phonons_scattering": 10, "tunnelling_percent_of_conductivity": 17}, "structure": {"cell": {"a": 7.387}, "sites": [["Ca", "2a", 0, 0, 0], ["Cu", "6b", 0, 0.5, 0.5], ["Ti", "8c", 0.25, 0.25, 0.25], ["O", "24g", 0, 0.1777, 0.3032]], "relaxed_in": "r²SCAN", "starting_structure": "a measured one from the Crystallography Open Database"}, "ground_state": {"method": "r²SCAN", "program": "dft", "energy_above_hull_meV_per_atom": 11, "magnetic_order": "antiferromagnetic"}, "notes_on_the_results": {"notes": ["The isotopes' scattering is by Tamura's formula, with each atom's density of modes from our own sum over 16,666 wavevectors, in place of phono3py's widths. The Boltzmann equation's time includes two further solutions that were made as checks.", "The conductivity may not be converged, since the mesh of phonons has only 343 wavevectors.", "The conductivity would be 10% higher without four-phonon scattering, and 1% lower in the relaxation-time approximation.", "Our own correction for the longest sound waves, which phono3py's mesh samples poorly, gives 13% of the conductivity.", "Tunnelling isn't calculated again for the mean values without four-phonon scattering, with one isotope of each element and in grains, but is held at 1.1 W/(m K).", "By the fitted force constants, the lowest optical mode at Γ is 102 cm⁻¹, with 99% of its kinetic energy on Ti; and the lowest mode of the waves that double the cell, at H, is 106 cm⁻¹, with 98% of its kinetic energy on Ti.", "A separate calculation of its harmonic spectrum, by frozen waves, found no imaginary mode at its own wavevectors.", "The remaining notes are on the crystal's structure and ground state.", "Without a U, the gap in r²SCAN of a compound with moments on an open d shell can be several times too narrow."]}, "run_times": {"this_property": ["Drawing of randomly displaced supercells: 3 s on 4 vCPUs (Intel Xeon).", "r²SCAN single point, 30 runs (spin-polarised): from 54 s (120 atoms, 6 k-points) to 11 min (200 atoms, 12 k-points) on 16 vCPUs (AMD EPYC), summing to 70 min.", "PBEsol+U single point, 2 runs (40 atoms, 3×3×3 k-mesh, spin-polarised): 23 to 25 s each on 4 vCPUs.", "PBEsol+U single point (40 atoms, 5×5×5 k-mesh, spin-polarised): 14 s on 16 vCPUs (Intel Xeon).", "PBEsol+U search for the lowest filling of the orbitals (40 atoms, 2×2×2 k-mesh, spin-polarised, light settings): 51 s on 4 vCPUs (Intel Xeon).", "PBEsol+U relaxation (40 atoms, 3×3×3 k-mesh, spin-polarised, 5 steps): 13 s on 16 vCPUs (AMD EPYC).", "PBEsol+U single point with band energies, 2 runs (40 atoms, 5×5×5 k-mesh, spin-polarised): 16 s (bands at 17 k-points) and 16 s (bands at 10 k-points) on 16 vCPUs (AMD EPYC).", "PBEsol+U DFPT permittivity and Born charges with their ground state (40 atoms, 54 k-points, 96-point k-mesh for the field's response in a reduced basis, spin-polarised): 9.1 min on 32 vCPUs (AMD EPYC).", "phono3py and FourPhonon, phonon Boltzmann transport with three-phonon scattering and randomly sampled four-phonon processes, after a fit of force constants to given forces (20 atoms, 343 three-phonon q-points): 2.5 min on 16 vCPUs (AMD EPYC).", "Together these used 25 vCPU-hours."]}}